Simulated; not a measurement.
{"formula": "RbNa2CuS2", "space_group": "I4/mmm", "property": "refractive index and optical absorption", "method": {"name": "r²SCAN+rVV10 by independent particles, moved to HSE06's gap, without excitons, local fields, phonons or spin–orbit coupling", "program": "dft", "known_error": "In our tests on 54 crystals with direct gaps over 1.2 eV, it missed the refractive index measured below the gap by 3% on average, while Abbe numbers were about a quarter too high, and absorption near the edge was often only half the measured."}, "notes": ["The onsets share the error of HSE06's gap. In our tests on 80 compounds of Cu or Ag, HSE06 missed the measured gap by 0.35 eV on average, and was usually too narrow.", "The remaining notes are on the crystal's structure and ground state.", "r²SCAN+rVV10 puts Cu's and Ag's filled d levels too high, so such a compound's gap is typically 0.6 to 1.1 eV too narrow, and can close."], "values": {"refractive_index_at_long_wavelengths": 1.86, "electronic_permittivity": 3.46, "refractive_index_at_589_nm": 1.93, "refractive_index_at_589_nm_by_polarisation": {"across c": 1.87, "along c": 2.04}, "birefringence_at_long_wavelengths": 0.156, "birefringence_at_589_nm": 0.178, "abbe_number": 18, "onset_of_direct_absorption_at_1_per_μm_eV": 3.86, "onset_above_band_gap_eV": 0.72, "onset_of_direct_absorption_at_10_per_μm_eV": 4.49, "direct_absorption_at_589_nm_per_μm": 0, "efficiency_of_an_ideal_solar_cell_0.5_μm_thick_by_direct_absorption_percent": 0.3}, "structure": {"cell": {"a": 4.798, "c": 13.795}, "sites": [["Rb", "2a", 0, 0, 0], ["Na", "4d", 0, 0.5, 0.25], ["Cu", "2b", 0, 0, 0.5], ["S", "4e", 0, 0, 0.3481]], "relaxed_in": "r²SCAN+rVV10", "starting_structure": "a calculated one, made by putting other elements into a structure from the Materials Project or the Crystallography Open Database and relaxing it with the learned potential PET-OMat"}, "ground_state": {"method": "r²SCAN+rVV10", "program": "dft", "energy_above_hull_meV_per_atom": 29, "magnetic_order": "none"}, "notes_on_the_results": {"notes": ["Every transition is moved up by 0.88 eV, which makes the least direct gap 3.61 eV, as in HSE06. The band gap in HSE06 is 3.13 eV, and without phonons nothing is absorbed between the two.", "The transition across r²SCAN+rVV10's least direct gap, at Γ, is forbidden or nearly so: its Kane energy 2|p|²/m is under 0.01 eV. The first transition at that point whose mean Kane energy is 1 eV or more lies 0.87 eV higher.", "Some polarisation reaches 1 per μm at 3.79 eV, and at 4.16 eV all of them do, a spread of 0.37 eV. By axis, it is first reached at 3.79 eV across c and 4.16 eV along c.", "Up to 11 eV, the mean ε₂, smoothed by 0.1 eV, has peaks of 5.0 at 6.0 eV, 6.1 at 6.9 eV and 3.3 at 9.8 eV.", "Sunlight (AM1.5G) offers 1.2 mA/cm² above the band gap of 3.13 eV, of which a film 500 nm thick on a mirror, with no reflection at its front, absorbs 0.1 by direct transitions. With only the radiative loss of a perfect absorber with that gap, a film's efficiency would be 0.3%. With so indirect a gap a real film also absorbs with a phonon's help, as silicon does, and could be far more efficient.", "The remaining notes are on the crystal's structure and ground state.", "The crystal's relaxation began in space group I4mm with 6 atoms in the primitive cell, and ended within 0.03 Å of the higher symmetry of space group I4/mmm."]}, "run_times": {"this_property": ["HSE06 single point with band energies (6 atoms, 75 k-points, bands at 5 k-points): 8 s on 16 vCPUs (AMD EPYC).", "r²SCAN+rVV10 single point with independent-particle optics (6 atoms, 100 k-points, 50-point k-mesh for the optics, 59 bands, k·p interpolation between the k-points): 32 s on 4 vCPUs (Intel Xeon).", "r²SCAN+rVV10 single point with independent-particle optics (6 atoms, 100 k-points, 1 k-point for the optics, 14 empty bands): 23 s on 4 vCPUs (Intel Xeon).", "Together these used 5.8 vCPU-minutes."]}}